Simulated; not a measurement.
{"formula": "AlH3", "space_group": "R-3c", "property": "electronic permittivity and Born charges", "method": {"name": "HSE06 perturbation theory, with the ions held, on the structure from r²SCAN", "program": "dft", "known_error": "In our tests of HSE06 on 19 crystals without moments, the electronic permittivity was typically 2% from the measured one, and at worst 35% too low."}, "notes": ["The indices and the reflectance, at normal incidence, hold well below the gap and above the vibrations, and the polarisability is by Clausius and Mossotti's relation. A single permittivity is a mean over directions, and the single index and the reflectance follow from the mean electronic permittivity. The principal indices are listed lowest first, and the birefringence is their spread.", "Tensors have x along a and y in the plane of a and b, and a Born tensor is that of the atom at its site's listed position, with a row for each direction of the field.", "The structure's stability wasn't tested in HSE06.", "The remaining notes are on the crystal's structure and ground state.", "The gap in r²SCAN is typically 20 to 30% too narrow, by our tests."], "structure": {"cell": {"a": 4.434, "c": 11.761}, "sites": [["Al", "6b", 0, 0, 0], ["H", "18e", 0.3728, 0, 0.25]], "relaxed_in": "r²SCAN", "starting_structure": "a calculated one from the Materials Project"}, "values": {"electronic_permittivity": 4.09, "refractive_index": 2.02, "principal_refractive_indices": [2.01, 2.01, 2.043], "birefringence": 0.033, "reflectance_below_the_gap": 0.114, "electronic_polarisability_Å3_per_formula_unit": 4.04, "electronic_permittivity_tensor": [[4.04, 0, 0], [0, 4.04, 0], [0, 0, 4.18]], "born_charges_e": [{"site": "Al", "mean": 2.71, "tensor": [[2.65, -0.46, 0], [0.46, 2.65, 0], [0, 0, 2.82]]}, {"site": "H", "mean": -0.9, "tensor": [[-0.64, 0, 0], [0, -1.13, -0.41], [0, -0.4, -0.94]]}]}, "ground_state": {"method": "r²SCAN", "program": "dft", "energy_above_hull_meV_per_atom": 0, "magnetic_order": "none"}, "run_times": {"this_property": ["HSE06 single point (8 atoms, 50 k-points): 3 s on 16 vCPUs (AMD EPYC).", "HSE06 DFPT permittivity and Born charges with their ground state (8 atoms, 50 k-points, further k-points of its own for the field's response): 7 s on 16 vCPUs (Intel Xeon).", "Together these used 2.7 vCPU-minutes."]}}